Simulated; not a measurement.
{"material": "amorphous P₀.₆Ta₀.₄O₂.₅ on GaN", "family": "amorphous insulators on GaN and silicon carbide", "design": {"channel": "GaN", "host": "P", "guest": "Ta", "share": 0.4, "nitrogen": 0}, "what": "one periodic stack of amorphous P₀.₆Ta₀.₄O₂.₅ and GaN(0001), with two interfaces", "formula": "Ga120Ta12H18N120O84P18", "method": "Quenched from the melt with the learned potential PET-MAD, and partly relaxed in r²SCAN with the channel's inner planes held. The barriers use this stack's line-up, HSE06 edges for the channel, and dielectric-dependent PBE0 edges for the vibrating glass. The channel is two mirrored halves, whose backs are capped with hydrogen and face each other across a gap.", "check_against_measurements": {"summary": "Barriers for holes were compared with 18 photoemission values from three groups, mostly of simple oxides on GaN. A change of insulator within one group's values was 0.63 eV off, against 1.03 eV for predicting no change, but among the metal oxides alone it was hardly better than predicting no change. Barriers for electrons failed the same check (1.6 eV off, no better than no change), and oxynitrides, the interface's own dipole and the other properties are unchecked.", "properties": {"barrier for holes": {"bar": "missed, with an error in a change of 0.63 eV, where 0.5 was allowed and predicting no change gives 1.03", "least_change_taken_as_resolved": "0.65 eV"}}, "failed": {"barrier for electrons": "an error in a change of 1.63 eV, against a bar of 0.50 and 1.60 for predicting no change"}}, "caveats": ["The hybrid's gaps of these glasses can miss those of real films by about 2 eV either way. Silica's is 9.9 eV against a measured 8.9 (Afanas'ev and Stesmans, 2000), and MgO's barriers on GaN are 2.3 eV for holes and 0.1 for electrons, against a measured 1.2 and 2.8 (Supardan and colleagues, 2019)."], "caution": "Some of these results are doubtful; see the notes after them.", "quench_ps": 13.8, "barriers_ev": {"electrons": 2.853, "holes": 0.657}, "r2scan_gap_at_one_k_point_ev": 1.76, "largest_force_left_ev_angstrom": 0.032, "structure_from_learned_potential": {"lattice_angstrom": [[9.567, 5.524, 0.0], [-9.567, 5.524, 0.0], [0.0, 0.0, 49.678]], "sites_fractional": [["Ga", 0.9998, 0.5018, 0.5621], ["Ga", 0.1675, 0.8342, 0.5655], ["Ga", 0.9988, 0.9971, 0.5653], ["Ga", 0.1651, 0.3361, 0.5642], ["Ga", 0.3381, 0.6663, 0.5646], ["Ga", 0.3293, 0.1759, 0.5657], ["Ga", 0.5032, 0.5008, 0.5633], ["Ga", 0.6656, 0.8429, 0.5654], ["Ga", 0.499, 0.0053, 0.5631], ["Ga", 0.6675, 0.3329, 0.5675], ["Ga", 0.8341, 0.6673, 0.5621], ["Ga", 0.8386, 0.1703, 0.5631], ["N", 0.1717, 0.67, 0.5525], ["N", 0.3306, 0.0068, 0.5532], ["N", 0.1613, 0.1668, 0.552], ["N", 0.3355, 0.4981, 0.5517], ["N", 0.4986, 0.8376, 0.5512], ["N", 0.5013, 0.3314, 0.5521], ["N", 0.6671, 0.6748, 0.552], ["N", 0.8366, 0.0011, 0.5518], ["N", 0.6695, 0.1697, 0.5521], ["N", 0.8297, 0.4976, 0.5514], ["N", 0.0018, 0.8326, 0.5514], ["N", 0.0025, 0.3373, 0.5494], ["Ga", 0.1679, 0.6676, 0.5127], ["Ga", 0.3326, 0.0012, 0.513], ["Ga", 0.1657, 0.1666, 0.5127], ["Ga", 0.3333, 0.4994, 0.5124], ["Ga", 0.5002, 0.8338, 0.5123], ["Ga", 0.5005, 0.3322, 0.5128], ["Ga", 0.6665, 0.6683, 0.5125], ["Ga", 0.834, 0.9999, 0.5126], ["Ga", 0.6676, 0.168, 0.5127], ["Ga", 0.8319, 0.4984, 0.5123], ["Ga", 0.0007, 0.8337, 0.5123], ["Ga", 0.0006, 0.3335, 0.5114], ["N", 0.0, 0.5, 0.4996], ["N", 0.1667, 0.8333, 0.4996], ["N", 0.0, 0.0, 0.4996], ["N", 0.1667, 0.3333, 0.4996], ["N", 0.3333, 0.6667, 0.4996], ["N", 0.3333, 0.1667, 0.4996], ["N", 0.5, 0.5, 0.4996], ["N", 0.6667, 0.8333, 0.4996], ["N", 0.5, 0.0, 0.4996], ["N", 0.6667, 0.3333, 0.4996], ["N", 0.8333, 0.6667, 0.4996], ["N", 0.8333, 0.1667, 0.4996], ["Ga", 0.0, 0.5, 0.4602], ["Ga", 0.1667, 0.8333, 0.4602], ["Ga", 0.0, 0.0, 0.4602], ["Ga", 0.1667, 0.3333, 0.4602], ["Ga", 0.3333, 0.6667, 0.4602], ["Ga", 0.3333, 0.1667, 0.4602], ["Ga", 0.5, 0.5, 0.4602], ["Ga", 0.6667, 0.8333, 0.4602], ["Ga", 0.5, 0.0, 0.4602], ["Ga", 0.6667, 0.3333, 0.4602], ["Ga", 0.8333, 0.6667, 0.4602], ["Ga", 0.8333, 0.1667, 0.4602], ["N", 0.1667, 0.6667, 0.4473], ["N", 0.3333, 1.0, 0.4473], ["N", 0.1667, 0.1667, 0.4473], ["N", 0.3333, 0.5, 0.4473], ["N", 0.5, 0.8333, 0.4473], ["N", 0.5, 0.3333, 0.4473], ["N", 0.6667, 0.6667, 0.4473], ["N", 0.8333, 1.0, 0.4473], ["N", 0.6667, 0.1667, 0.4473], ["N", 0.8333, 0.5, 0.4473], ["N", 0.0, 0.8333, 0.4473], ["N", 1.0, 0.3333, 0.4473], ["Ga", 0.1667, 0.6667, 0.4079], ["Ga", 0.3333, 1.0, 0.4079], ["Ga", 0.1667, 0.1667, 0.4079], ["Ga", 0.3333, 0.5, 0.4079], ["Ga", 0.5, 0.8333, 0.4079], ["Ga", 0.5, 0.3333, 0.4079], ["Ga", 0.6667, 0.6667, 0.4079], ["Ga", 0.8333, 1.0, 0.4079], ["Ga", 0.6667, 0.1667, 0.4079], ["Ga", 0.8333, 0.5, 0.4079], ["Ga", 0.0, 0.8333, 0.4079], ["Ga", 1.0, 0.3333, 0.4079], ["N", 0.0, 0.5, 0.3951], ["N", 0.1667, 0.8333, 0.3951], ["N", 0.0, 0.0, 0.3951], ["N", 0.1667, 0.3333, 0.3951], ["N", 0.3333, 0.6667, 0.3951], ["N", 0.3333, 0.1667, 0.3951], ["N", 0.5, 0.5, 0.3951], ["N", 0.6667, 0.8333, 0.3951], ["N", 0.5, 0.0, 0.3951], ["N", 0.6667, 0.3333, 0.3951], ["N", 0.8333, 0.6667, 0.3951], ["N", 0.8333, 0.1667, 0.3951], ["Ga", 0.0, 0.5, 0.3557], ["Ga", 0.1667, 0.8333, 0.3557], ["Ga", 0.0, 0.0, 0.3557], ["Ga", 0.1667, 0.3333, 0.3557], ["Ga", 0.3333, 0.6667, 0.3557], ["Ga", 0.3333, 0.1667, 0.3557], ["Ga", 0.5, 0.5, 0.3557], ["Ga", 0.6667, 0.8333, 0.3557], ["Ga", 0.5, 0.0, 0.3557], ["Ga", 0.6667, 0.3333, 0.3557], ["Ga", 0.8333, 0.6667, 0.3557], ["Ga", 0.8333, 0.1667, 0.3557], ["N", 0.1667, 0.6667, 0.3428], ["N", 0.3333, 1.0, 0.3428], ["N", 0.1667, 0.1667, 0.3428], ["N", 0.3333, 0.5, 0.3428], ["N", 0.5, 0.8333, 0.3428], ["N", 0.5, 0.3333, 0.3428], ["N", 0.6667, 0.6667, 0.3428], ["N", 0.8333, 1.0, 0.3428], ["N", 0.6667, 0.1667, 0.3428], ["N", 0.8333, 0.5, 0.3428], ["N", 0.0, 0.8333, 0.3428], ["N", 1.0, 0.3333, 0.3428], ["H", 0.3333, 1.0, 0.3223], ["H", 0.1667, 0.1667, 0.3223], ["H", 0.3333, 0.5, 0.3223], ["H", 0.5, 0.8333, 0.3223], ["H", 0.6667, 0.6667, 0.3223], ["H", 0.6667, 0.1667, 0.3223], ["H", 0.8333, 0.5, 0.3223], ["H", 0.0, 0.8333, 0.3223], ["H", 1.0, 0.3333, 0.3223], ["Ga", 0.0067, 0.4979, 0.9979], ["Ga", 0.1718, 0.8364, 0.0012], ["Ga", 0.9986, 0.9987, 0.9997], ["Ga", 0.1624, 0.3305, 0.9988], ["Ga", 0.3363, 0.6718, 0.0005], ["Ga", 0.3366, 0.1708, 0.0009], ["Ga", 0.5057, 0.5059, 0.9989], ["Ga", 0.6695, 0.8341, 0.0011], ["Ga", 0.5025, 0.0031, 0.0028], ["Ga", 0.6629, 0.3324, 0.0013], ["Ga", 0.8337, 0.6665, 0.0009], ["Ga", 0.8279, 0.1691, 0.9993], ["N", 0.1665, 0.6665, 0.0127], ["N", 0.3349, 0.0037, 0.014], ["N", 0.1653, 0.1672, 0.0123], ["N", 0.3328, 0.5005, 0.0104], ["N", 0.5037, 0.8349, 0.0137], ["N", 0.4979, 0.3392, 0.0135], ["N", 0.6686, 0.6677, 0.0144], ["N", 0.8351, 0.0041, 0.012], ["N", 0.6646, 0.1678, 0.0149], ["N", 0.8386, 0.4994, 0.011], ["N", 0.0026, 0.8333, 0.0126], ["N", 0.9991, 0.3322, 0.0125], ["Ga", 0.1661, 0.666, 0.0522], ["Ga", 0.3336, 0.0008, 0.0529], ["Ga", 0.1663, 0.167, 0.0519], ["Ga", 0.3335, 0.4996, 0.0514], ["Ga", 0.5008, 0.8334, 0.0528], ["Ga", 0.4996, 0.3344, 0.0525], ["Ga", 0.6665, 0.6664, 0.0528], ["Ga", 0.8338, 0.0011, 0.0518], ["Ga", 0.6668, 0.1668, 0.0531], ["Ga", 0.8347, 0.4997, 0.0516], ["Ga", 0.0004, 0.8335, 0.0522], ["Ga", 0.9997, 0.3332, 0.0518], ["N", 0.0, 0.5, 0.0652], ["N", 0.1667, 0.8333, 0.0652], ["N", 0.0, 0.0, 0.0652], ["N", 0.1667, 0.3333, 0.0652], ["N", 0.3333, 0.6667, 0.0652], ["N", 0.3333, 0.1667, 0.0652], ["N", 0.5, 0.5, 0.0652], ["N", 0.6667, 0.8333, 0.0652], ["N", 0.5, 0.0, 0.0652], ["N", 0.6667, 0.3333, 0.0652], ["N", 0.8333, 0.6667, 0.0652], ["N", 0.8333, 0.1667, 0.0652], ["Ga", 0.0, 0.5, 0.1046], ["Ga", 0.1667, 0.8333, 0.1046], ["Ga", 0.0, 0.0, 0.1046], ["Ga", 0.1667, 0.3333, 0.1046], ["Ga", 0.3333, 0.6667, 0.1046], ["Ga", 0.3333, 0.1667, 0.1046], ["Ga", 0.5, 0.5, 0.1046], ["Ga", 0.6667, 0.8333, 0.1046], ["Ga", 0.5, 0.0, 0.1046], ["Ga", 0.6667, 0.3333, 0.1046], ["Ga", 0.8333, 0.6667, 0.1046], ["Ga", 0.8333, 0.1667, 0.1046], ["N", 0.1667, 0.6667, 0.1174], ["N", 0.3333, 1.0, 0.1174], ["N", 0.1667, 0.1667, 0.1174], ["N", 0.3333, 0.5, 0.1174], ["N", 0.5, 0.8333, 0.1174], ["N", 0.5, 0.3333, 0.1174], ["N", 0.6667, 0.6667, 0.1174], ["N", 0.8333, 1.0, 0.1174], ["N", 0.6667, 0.1667, 0.1174], ["N", 0.8333, 0.5, 0.1174], ["N", 0.0, 0.8333, 0.1174], ["N", 1.0, 0.3333, 0.1174], ["Ga", 0.1667, 0.6667, 0.1568], ["Ga", 0.3333, 1.0, 0.1568], ["Ga", 0.1667, 0.1667, 0.1568], ["Ga", 0.3333, 0.5, 0.1568], ["Ga", 0.5, 0.8333, 0.1568], ["Ga", 0.5, 0.3333, 0.1568], ["Ga", 0.6667, 0.6667, 0.1568], ["Ga", 0.8333, 1.0, 0.1568], ["Ga", 0.6667, 0.1667, 0.1568], ["Ga", 0.8333, 0.5, 0.1568], ["Ga", 0.0, 0.8333, 0.1568], ["Ga", 1.0, 0.3333, 0.1568], ["N", 0.0, 0.5, 0.1697], ["N", 0.1667, 0.8333, 0.1697], ["N", 0.0, 0.0, 0.1697], ["N", 0.1667, 0.3333, 0.1697], ["N", 0.3333, 0.6667, 0.1697], ["N", 0.3333, 0.1667, 0.1697], ["N", 0.5, 0.5, 0.1697], ["N", 0.6667, 0.8333, 0.1697], ["N", 0.5, 0.0, 0.1697], ["N", 0.6667, 0.3333, 0.1697], ["N", 0.8333, 0.6667, 0.1697], ["N", 0.8333, 0.1667, 0.1697], ["Ga", 0.0, 0.5, 0.2091], ["Ga", 0.1667, 0.8333, 0.2091], ["Ga", 0.0, 0.0, 0.2091], ["Ga", 0.1667, 0.3333, 0.2091], ["Ga", 0.3333, 0.6667, 0.2091], ["Ga", 0.3333, 0.1667, 0.2091], ["Ga", 0.5, 0.5, 0.2091], ["Ga", 0.6667, 0.8333, 0.2091], ["Ga", 0.5, 0.0, 0.2091], ["Ga", 0.6667, 0.3333, 0.2091], ["Ga", 0.8333, 0.6667, 0.2091], ["Ga", 0.8333, 0.1667, 0.2091], ["N", 0.1667, 0.6667, 0.222], ["N", 0.3333, 1.0, 0.222], ["N", 0.1667, 0.1667, 0.222], ["N", 0.3333, 0.5, 0.222], ["N", 0.5, 0.8333, 0.222], ["N", 0.5, 0.3333, 0.222], ["N", 0.6667, 0.6667, 0.222], ["N", 0.8333, 1.0, 0.222], ["N", 0.6667, 0.1667, 0.222], ["N", 0.8333, 0.5, 0.222], ["N", 0.0, 0.8333, 0.222], ["N", 1.0, 0.3333, 0.222], ["H", 0.3333, 1.0, 0.2425], ["H", 0.1667, 0.1667, 0.2425], ["H", 0.3333, 0.5, 0.2425], ["H", 0.5, 0.8333, 0.2425], ["H", 0.6667, 0.6667, 0.2425], ["H", 0.6667, 0.1667, 0.2425], ["H", 0.8333, 0.5, 0.2425], ["H", 0.0, 0.8333, 0.2425], ["H", 1.0, 0.3333, 0.2425], ["O", 0.9279, 0.5167, 0.6807], ["O", 0.8236, 0.7174, 0.8774], ["P", 0.8106, 0.3748, 0.6904], ["O", 0.686, 0.8152, 0.9643], ["O", 0.3313, 0.0387, 0.7015], ["P", 0.3409, 0.9637, 0.6784], ["O", 0.4002, 0.3711, 0.9097], ["P", 0.3022, 0.7276, 0.7083], ["O", 0.9727, 0.6676, 0.8471], ["O", 0.3569, 0.8501, 0.9229], ["O", 0.0349, 0.5181, 0.7813], ["O", 0.5191, 0.8819, 0.6376], ["O", 0.152, 0.6845, 0.7042], ["O", 0.1626, 0.8378, 0.6026], ["P", 0.604, 0.9963, 0.6166], ["O", 0.7647, 0.3495, 0.9196], ["O", 0.681, 0.9555, 0.5968], ["O", 0.1094, 0.3761, 0.6821], ["O", 0.6956, 0.1234, 0.6338], ["O", 0.2413, 0.326, 0.8741], ["Ta", 0.3568, 0.9869, 0.8952], ["O", 0.4811, 0.5299, 0.818], ["Ta", 0.6718, 0.7563, 0.8864], ["O", 0.7349, 0.9493, 0.8832], ["O", 0.7062, 0.7019, 0.9228], ["O", 0.7144, 0.5736, 0.8366], ["P", 0.6845, 0.6833, 0.9534], ["O", 0.9916, 0.365, 0.6401], ["P", 0.683, 0.0563, 0.8898], ["P", 0.3616, 0.8103, 0.7684], ["O", 0.1863, 0.6596, 0.8217], ["Ta", 0.3506, 0.5179, 0.8946], ["O", 0.2698, 0.5805, 0.87], ["O", 0.0084, 0.8237, 0.7111], ["O", 0.6614, 0.7273, 0.6115], ["P", 0.303, 0.2382, 0.6314], ["O", 0.3493, 0.7223, 0.9643], ["O", 0.282, 0.3128, 0.7089], ["O", 0.8085, 0.6699, 0.9642], ["O", 0.5359, 0.0043, 0.8781], ["O", 0.965, 0.1361, 0.6579], ["Ta", 0.1667, 0.0447, 0.9416], ["Ta", 0.6547, 0.2018, 0.9417], ["O", 0.8897, 0.2178, 0.5987], ["O", 0.8177, 0.6331, 0.5992], ["O", 0.9993, 0.4343, 0.8574], ["Ta", 0.0846, 0.9075, 0.6269], ["O", 0.4835, 0.9853, 0.9647], ["P", 0.1038, 0.4122, 0.9428], ["P", 0.681, 0.6002, 0.6127], ["O", 0.0092, 0.9778, 0.9625], ["O", 0.6791, 0.0558, 0.9202], ["P", 0.9829, 0.2702, 0.6662], ["O", 0.293, 0.2322, 0.6003], ["P", 0.1638, 0.6349, 0.7911], ["O", 0.6278, 0.7263, 0.6618], ["O", 0.9936, 0.4821, 0.5991], ["O", 0.2736, 0.3368, 0.6469], ["O", 0.2448, 0.5025, 0.9267], ["Ta", 0.3098, 0.4379, 0.6856], ["Ta", 0.5942, 0.2285, 0.6382], ["P", 0.8281, 0.6067, 0.8591], ["O", 0.4988, 0.025, 0.6011], ["Ta", 0.4823, 0.6987, 0.6326], ["O", 0.4964, 0.703, 0.902], ["O", 0.3123, 0.655, 0.7794], ["O", 0.515, 0.4917, 0.6812], ["O", 0.6483, 0.756, 0.8462], ["O", 0.2127, 0.79, 0.7777], ["O", 0.5489, 0.484, 0.5989], ["O", 0.6968, 0.3365, 0.6664], ["O", 0.8552, 0.2609, 0.6822], ["O", 0.0647, 0.5006, 0.961], ["P", 0.3512, 0.8519, 0.9533], ["O", 0.0457, 0.5923, 0.8962], ["O", 0.1469, 0.3742, 0.6004], ["O", 0.9972, 0.9615, 0.6017], ["O", 0.5304, 0.5479, 0.8702], ["O", 0.3895, 0.848, 0.6872], ["O", 0.2188, 0.8579, 0.9636], ["O", 0.4536, 0.2783, 0.6382], ["O", 0.4899, 0.9272, 0.778], ["O", 0.7779, 0.6417, 0.6875], ["O", 0.7523, 0.3557, 0.717], ["O", 0.163, 0.1634, 0.9139], ["O", 0.2556, 0.8335, 0.8702], ["O", 0.311, 0.1545, 0.964], ["P", 0.0061, 0.3576, 0.6093], ["Ta", 0.0058, 0.7242, 0.6847], ["O", 0.4807, 0.1252, 0.9198], ["O", 0.6069, 0.2968, 0.9668], ["O", 0.6805, 0.5516, 0.6419], ["O", 0.1285, 0.3127, 0.961], ["O", 0.4482, 0.0534, 0.6563], ["Ta", 0.1348, 0.6388, 0.86], ["P", 0.5798, 0.5963, 0.8396], ["P", 0.287, 0.2474, 0.8933], ["O", 0.3587, 0.8004, 0.7362], ["O", 0.7833, 0.4709, 0.8741], ["O", 0.2092, 0.0878, 0.6417], ["O", 0.3971, 0.6702, 0.599], ["O", 0.5449, 0.5527, 0.9619], ["O", 0.6636, 0.3147, 0.6047], ["P", 0.654, 0.6094, 0.671], ["O", 0.3373, 0.6113, 0.7062], ["O", 0.7876, 0.1905, 0.965], ["O", 0.1851, 0.9358, 0.9151], ["Ta", 0.9064, 0.4018, 0.8909], ["O", 0.0003, 0.3411, 0.9197], ["O", 0.3386, 0.5891, 0.653], ["O", 0.3257, 0.1451, 0.8804], ["O", 0.9522, 0.7791, 0.6496], ["O", 0.1965, 0.8632, 0.6633], ["O", 0.7904, 0.1963, 0.878]]}, "structure_after_r2scan": {"lattice_angstrom": [[9.567, 5.524, 0.0], [-9.567, 5.524, 0.0], [0.0, 0.0, 49.678]], "sites_fractional": [["Ga", 0.9991, 0.4999, 0.5629], ["Ga", 0.1668, 0.8326, 0.5658], ["Ga", 0.9983, 0.9948, 0.566], ["Ga", 0.1645, 0.3344, 0.5646], ["Ga", 0.3377, 0.6647, 0.5649], ["Ga", 0.3285, 0.1743, 0.566], ["Ga", 0.502, 0.4991, 0.5638], ["Ga", 0.6651, 0.8412, 0.5654], ["Ga", 0.4982, 0.003, 0.5634], ["Ga", 0.6661, 0.3305, 0.5673], ["Ga", 0.8332, 0.6651, 0.5626], ["Ga", 0.8379, 0.1682, 0.5634], ["N", 0.1707, 0.6679, 0.5528], ["N", 0.3304, 0.0055, 0.5533], ["N", 0.1606, 0.1652, 0.5523], ["N", 0.3346, 0.4965, 0.5518], ["N", 0.4981, 0.8361, 0.5512], ["N", 0.5004, 0.3304, 0.5522], ["N", 0.6666, 0.6729, 0.5523], ["N", 0.8366, 0.9998, 0.5519], ["N", 0.6688, 0.1674, 0.5522], ["N", 0.8295, 0.4958, 0.5515], ["N", 0.0008, 0.8304, 0.5516], ["N", 0.0019, 0.3359, 0.5497], ["Ga", 0.1677, 0.6673, 0.5129], ["Ga", 0.3325, 0.0012, 0.5132], ["Ga", 0.1654, 0.1664, 0.5129], ["Ga", 0.3331, 0.4991, 0.5126], ["Ga", 0.5, 0.8337, 0.5124], ["Ga", 0.5003, 0.3321, 0.5129], ["Ga", 0.6665, 0.6681, 0.5126], ["Ga", 0.8343, 0.9999, 0.5127], ["Ga", 0.6675, 0.1676, 0.5128], ["Ga", 0.8321, 0.4983, 0.5124], ["Ga", 0.0005, 0.8335, 0.5126], ["Ga", 0.0006, 0.3336, 0.5116], ["N", 0.0, 0.5, 0.4996], ["N", 0.1667, 0.8333, 0.4996], ["N", 0.0, 0.0, 0.4996], ["N", 0.1667, 0.3333, 0.4996], ["N", 0.3333, 0.6667, 0.4996], ["N", 0.3333, 0.1667, 0.4996], ["N", 0.5, 0.5, 0.4996], ["N", 0.6667, 0.8333, 0.4996], ["N", 0.5, 0.0, 0.4996], ["N", 0.6667, 0.3333, 0.4996], ["N", 0.8333, 0.6667, 0.4996], ["N", 0.8333, 0.1667, 0.4996], ["Ga", 0.0, 0.5, 0.4602], ["Ga", 0.1667, 0.8333, 0.4602], ["Ga", 0.0, 0.0, 0.4602], ["Ga", 0.1667, 0.3333, 0.4602], ["Ga", 0.3333, 0.6667, 0.4602], ["Ga", 0.3333, 0.1667, 0.4602], ["Ga", 0.5, 0.5, 0.4602], ["Ga", 0.6667, 0.8333, 0.4602], ["Ga", 0.5, 0.0, 0.4602], ["Ga", 0.6667, 0.3333, 0.4602], ["Ga", 0.8333, 0.6667, 0.4602], ["Ga", 0.8333, 0.1667, 0.4602], ["N", 0.1667, 0.6667, 0.4473], ["N", 0.3333, 1.0, 0.4473], ["N", 0.1667, 0.1667, 0.4473], ["N", 0.3333, 0.5, 0.4473], ["N", 0.5, 0.8333, 0.4473], ["N", 0.5, 0.3333, 0.4473], ["N", 0.6667, 0.6667, 0.4473], ["N", 0.8333, 1.0, 0.4473], ["N", 0.6667, 0.1667, 0.4473], ["N", 0.8333, 0.5, 0.4473], ["N", 0.0, 0.8333, 0.4473], ["N", 1.0, 0.3333, 0.4473], ["Ga", 0.1667, 0.6667, 0.4079], ["Ga", 0.3333, 1.0, 0.4079], ["Ga", 0.1667, 0.1667, 0.4079], ["Ga", 0.3333, 0.5, 0.4079], ["Ga", 0.5, 0.8333, 0.4079], ["Ga", 0.5, 0.3333, 0.4079], ["Ga", 0.6667, 0.6667, 0.4079], ["Ga", 0.8333, 1.0, 0.4079], ["Ga", 0.6667, 0.1667, 0.4079], ["Ga", 0.8333, 0.5, 0.4079], ["Ga", 0.0, 0.8333, 0.4079], ["Ga", 1.0, 0.3333, 0.4079], ["N", 0.0, 0.5, 0.3951], ["N", 0.1667, 0.8333, 0.3951], ["N", 0.0, 0.0, 0.3951], ["N", 0.1667, 0.3333, 0.3951], ["N", 0.3333, 0.6667, 0.3951], ["N", 0.3333, 0.1667, 0.3951], ["N", 0.5, 0.5, 0.3951], ["N", 0.6667, 0.8333, 0.3951], ["N", 0.5, 0.0, 0.3951], ["N", 0.6667, 0.3333, 0.3951], ["N", 0.8333, 0.6667, 0.3951], ["N", 0.8333, 0.1667, 0.3951], ["Ga", 0.0, 0.5, 0.3557], ["Ga", 0.1667, 0.8333, 0.3557], ["Ga", 0.0, 0.0, 0.3557], ["Ga", 0.1667, 0.3333, 0.3557], ["Ga", 0.3333, 0.6667, 0.3557], ["Ga", 0.3333, 0.1667, 0.3557], ["Ga", 0.5, 0.5, 0.3557], ["Ga", 0.6667, 0.8333, 0.3557], ["Ga", 0.5, 0.0, 0.3557], ["Ga", 0.6667, 0.3333, 0.3557], ["Ga", 0.8333, 0.6667, 0.3557], ["Ga", 0.8333, 0.1667, 0.3557], ["N", 0.1667, 0.6667, 0.3428], ["N", 0.3333, 1.0, 0.3428], ["N", 0.1667, 0.1667, 0.3428], ["N", 0.3333, 0.5, 0.3428], ["N", 0.5, 0.8333, 0.3428], ["N", 0.5, 0.3333, 0.3428], ["N", 0.6667, 0.6667, 0.3428], ["N", 0.8333, 1.0, 0.3428], ["N", 0.6667, 0.1667, 0.3428], ["N", 0.8333, 0.5, 0.3428], ["N", 0.0, 0.8333, 0.3428], ["N", 1.0, 0.3333, 0.3428], ["H", 0.3333, 1.0, 0.3223], ["H", 0.1667, 0.1667, 0.3223], ["H", 0.3333, 0.5, 0.3223], ["H", 0.5, 0.8333, 0.3223], ["H", 0.6667, 0.6667, 0.3223], ["H", 0.6667, 0.1667, 0.3223], ["H", 0.8333, 0.5, 0.3223], ["H", 0.0, 0.8333, 0.3223], ["H", 1.0, 0.3333, 0.3223], ["Ga", 0.0057, 0.4965, 0.9977], ["Ga", 0.1713, 0.8355, 0.0012], ["Ga", 0.9997, 0.9982, 0.9995], ["Ga", 0.1612, 0.3294, 0.9987], ["Ga", 0.3356, 0.6706, 0.0009], ["Ga", 0.3366, 0.1701, 0.0007], ["Ga", 0.5053, 0.5053, 0.9989], ["Ga", 0.6699, 0.8334, 0.0009], ["Ga", 0.5021, 0.0018, 0.0025], ["Ga", 0.6625, 0.3308, 0.0008], ["Ga", 0.8334, 0.6654, 0.001], ["Ga", 0.827, 0.1681, 0.9989], ["N", 0.1655, 0.6657, 0.0127], ["N", 0.3348, 0.0023, 0.014], ["N", 0.1654, 0.1669, 0.0124], ["N", 0.3323, 0.4995, 0.0106], ["N", 0.504, 0.8342, 0.0137], ["N", 0.4982, 0.3388, 0.0134], ["N", 0.6684, 0.667, 0.0145], ["N", 0.8357, 0.0035, 0.0119], ["N", 0.6637, 0.1665, 0.0149], ["N", 0.8378, 0.498, 0.011], ["N", 0.0025, 0.8323, 0.0127], ["N", 0.998, 0.3312, 0.0126], ["Ga", 0.1656, 0.6659, 0.0521], ["Ga", 0.3337, 0.0007, 0.0528], ["Ga", 0.1662, 0.167, 0.0518], ["Ga", 0.3333, 0.4993, 0.0513], ["Ga", 0.501, 0.8336, 0.0527], ["Ga", 0.4997, 0.3344, 0.0523], ["Ga", 0.6664, 0.6663, 0.0528], ["Ga", 0.8339, 0.0012, 0.0516], ["Ga", 0.6667, 0.1667, 0.053], ["Ga", 0.8346, 0.4994, 0.0514], ["Ga", 0.0003, 0.8334, 0.0522], ["Ga", 0.9994, 0.333, 0.0517], ["N", 0.0, 0.5, 0.0652], ["N", 0.1667, 0.8333, 0.0652], ["N", 0.0, 0.0, 0.0652], ["N", 0.1667, 0.3333, 0.0652], ["N", 0.3333, 0.6667, 0.0652], ["N", 0.3333, 0.1667, 0.0652], ["N", 0.5, 0.5, 0.0652], ["N", 0.6667, 0.8333, 0.0652], ["N", 0.5, 0.0, 0.0652], ["N", 0.6667, 0.3333, 0.0652], ["N", 0.8333, 0.6667, 0.0652], ["N", 0.8333, 0.1667, 0.0652], ["Ga", 0.0, 0.5, 0.1046], ["Ga", 0.1667, 0.8333, 0.1046], ["Ga", 0.0, 0.0, 0.1046], ["Ga", 0.1667, 0.3333, 0.1046], ["Ga", 0.3333, 0.6667, 0.1046], ["Ga", 0.3333, 0.1667, 0.1046], ["Ga", 0.5, 0.5, 0.1046], ["Ga", 0.6667, 0.8333, 0.1046], ["Ga", 0.5, 0.0, 0.1046], ["Ga", 0.6667, 0.3333, 0.1046], ["Ga", 0.8333, 0.6667, 0.1046], ["Ga", 0.8333, 0.1667, 0.1046], ["N", 0.1667, 0.6667, 0.1174], ["N", 0.3333, 1.0, 0.1174], ["N", 0.1667, 0.1667, 0.1174], ["N", 0.3333, 0.5, 0.1174], ["N", 0.5, 0.8333, 0.1174], ["N", 0.5, 0.3333, 0.1174], ["N", 0.6667, 0.6667, 0.1174], ["N", 0.8333, 1.0, 0.1174], ["N", 0.6667, 0.1667, 0.1174], ["N", 0.8333, 0.5, 0.1174], ["N", 0.0, 0.8333, 0.1174], ["N", 1.0, 0.3333, 0.1174], ["Ga", 0.1667, 0.6667, 0.1568], ["Ga", 0.3333, 1.0, 0.1568], ["Ga", 0.1667, 0.1667, 0.1568], ["Ga", 0.3333, 0.5, 0.1568], ["Ga", 0.5, 0.8333, 0.1568], ["Ga", 0.5, 0.3333, 0.1568], ["Ga", 0.6667, 0.6667, 0.1568], ["Ga", 0.8333, 1.0, 0.1568], ["Ga", 0.6667, 0.1667, 0.1568], ["Ga", 0.8333, 0.5, 0.1568], ["Ga", 0.0, 0.8333, 0.1568], ["Ga", 1.0, 0.3333, 0.1568], ["N", 0.0, 0.5, 0.1697], ["N", 0.1667, 0.8333, 0.1697], ["N", 0.0, 0.0, 0.1697], ["N", 0.1667, 0.3333, 0.1697], ["N", 0.3333, 0.6667, 0.1697], ["N", 0.3333, 0.1667, 0.1697], ["N", 0.5, 0.5, 0.1697], ["N", 0.6667, 0.8333, 0.1697], ["N", 0.5, 0.0, 0.1697], ["N", 0.6667, 0.3333, 0.1697], ["N", 0.8333, 0.6667, 0.1697], ["N", 0.8333, 0.1667, 0.1697], ["Ga", 0.0, 0.5, 0.2091], ["Ga", 0.1667, 0.8333, 0.2091], ["Ga", 0.0, 0.0, 0.2091], ["Ga", 0.1667, 0.3333, 0.2091], ["Ga", 0.3333, 0.6667, 0.2091], ["Ga", 0.3333, 0.1667, 0.2091], ["Ga", 0.5, 0.5, 0.2091], ["Ga", 0.6667, 0.8333, 0.2091], ["Ga", 0.5, 0.0, 0.2091], ["Ga", 0.6667, 0.3333, 0.2091], ["Ga", 0.8333, 0.6667, 0.2091], ["Ga", 0.8333, 0.1667, 0.2091], ["N", 0.1667, 0.6667, 0.222], ["N", 0.3333, 1.0, 0.222], ["N", 0.1667, 0.1667, 0.222], ["N", 0.3333, 0.5, 0.222], ["N", 0.5, 0.8333, 0.222], ["N", 0.5, 0.3333, 0.222], ["N", 0.6667, 0.6667, 0.222], ["N", 0.8333, 1.0, 0.222], ["N", 0.6667, 0.1667, 0.222], ["N", 0.8333, 0.5, 0.222], ["N", 0.0, 0.8333, 0.222], ["N", 1.0, 0.3333, 0.222], ["H", 0.3333, 1.0, 0.2425], ["H", 0.1667, 0.1667, 0.2425], ["H", 0.3333, 0.5, 0.2425], ["H", 0.5, 0.8333, 0.2425], ["H", 0.6667, 0.6667, 0.2425], ["H", 0.6667, 0.1667, 0.2425], ["H", 0.8333, 0.5, 0.2425], ["H", 0.0, 0.8333, 0.2425], ["H", 1.0, 0.3333, 0.2425], ["O", 0.9212, 0.5032, 0.6852], ["O", 0.814, 0.6982, 0.8771], ["P", 0.8006, 0.3577, 0.6913], ["O", 0.6864, 0.8127, 0.9644], ["O", 0.3264, 0.0285, 0.7013], ["P", 0.3356, 0.955, 0.678], ["O", 0.3982, 0.3618, 0.9099], ["P", 0.2996, 0.7228, 0.708], ["O", 0.9644, 0.6522, 0.8461], ["O", 0.355, 0.8402, 0.9226], ["O", 0.0264, 0.5329, 0.7802], ["O", 0.5181, 0.8752, 0.6382], ["O", 0.149, 0.6802, 0.7047], ["O", 0.1617, 0.833, 0.6028], ["P", 0.6015, 0.9885, 0.6169], ["O", 0.7549, 0.337, 0.9187], ["O", 0.6801, 0.95, 0.5971], ["O", 0.1049, 0.3622, 0.6828], ["O", 0.6921, 0.1162, 0.634], ["O", 0.2299, 0.3098, 0.8758], ["Ta", 0.3492, 0.9741, 0.8939], ["O", 0.4708, 0.5226, 0.8176], ["Ta", 0.6642, 0.7412, 0.8858], ["O", 0.7265, 0.9344, 0.8837], ["O", 0.707, 0.6981, 0.9229], ["O", 0.7048, 0.5597, 0.8357], ["P", 0.6844, 0.6807, 0.9533], ["O", 0.99, 0.3582, 0.6407], ["P", 0.6785, 0.0445, 0.8898], ["P", 0.3688, 0.7993, 0.7675], ["O", 0.1853, 0.6498, 0.8209], ["Ta", 0.3434, 0.5053, 0.8945], ["O", 0.2635, 0.5683, 0.8701], ["O", 0.0061, 0.8225, 0.71], ["O", 0.6624, 0.7236, 0.6125], ["P", 0.2993, 0.2302, 0.632], ["O", 0.3417, 0.7171, 0.9649], ["O", 0.2863, 0.3189, 0.712], ["O", 0.807, 0.6658, 0.9644], ["O", 0.5317, 0.9945, 0.8782], ["O", 0.96, 0.1256, 0.6577], ["Ta", 0.1692, 0.0247, 0.9425], ["Ta", 0.6456, 0.1912, 0.9411], ["O", 0.888, 0.2133, 0.5991], ["O", 0.8143, 0.6254, 0.5995], ["O", 0.9952, 0.421, 0.8569], ["Ta", 0.0811, 0.8981, 0.6275], ["O", 0.4819, 0.979, 0.9646], ["P", 0.0977, 0.4068, 0.9427], ["P", 0.6786, 0.5948, 0.613], ["O", 0.0116, 0.9687, 0.9629], ["O", 0.6749, 0.0473, 0.9203], ["P", 0.9788, 0.2594, 0.6665], ["O", 0.2899, 0.2253, 0.6009], ["P", 0.1627, 0.6364, 0.7899], ["O", 0.6247, 0.718, 0.6626], ["O", 0.9915, 0.4773, 0.5998], ["O", 0.2694, 0.3281, 0.6477], ["O", 0.2386, 0.495, 0.9268], ["Ta", 0.3064, 0.4304, 0.6866], ["Ta", 0.5902, 0.2209, 0.638], ["P", 0.8192, 0.5909, 0.8579], ["O", 0.4949, 0.0151, 0.6014], ["Ta", 0.4807, 0.6923, 0.633], ["O", 0.4914, 0.6883, 0.9027], ["O", 0.3003, 0.6379, 0.777], ["O", 0.5105, 0.4809, 0.6812], ["O", 0.6442, 0.7457, 0.8458], ["O", 0.2305, 0.7977, 0.7787], ["O", 0.5445, 0.4807, 0.5995], ["O", 0.6994, 0.3311, 0.6654], ["O", 0.851, 0.2489, 0.6826], ["O", 0.0592, 0.4967, 0.9608], ["P", 0.3499, 0.8471, 0.9527], ["O", 0.0365, 0.5808, 0.8951], ["O", 0.1453, 0.3694, 0.6009], ["O", 0.995, 0.9545, 0.6021], ["O", 0.5227, 0.5371, 0.8695], ["O", 0.3857, 0.8408, 0.6865], ["O", 0.2188, 0.86, 0.9629], ["O", 0.4502, 0.2716, 0.6388], ["O", 0.5049, 0.903, 0.777], ["O", 0.7725, 0.6304, 0.688], ["O", 0.7256, 0.3211, 0.7165], ["O", 0.1665, 0.1497, 0.9158], ["O", 0.2514, 0.8187, 0.8699], ["O", 0.3106, 0.1474, 0.9644], ["P", 0.0046, 0.3527, 0.6099], ["Ta", 0.999, 0.714, 0.6851], ["O", 0.4693, 0.111, 0.9205], ["O", 0.6044, 0.2901, 0.9667], ["O", 0.6764, 0.5431, 0.6421], ["O", 0.1218, 0.3087, 0.9615], ["O", 0.443, 0.0454, 0.6559], ["Ta", 0.1279, 0.6237, 0.8586], ["P", 0.5726, 0.5864, 0.8388], ["P", 0.2832, 0.2354, 0.8944], ["O", 0.3588, 0.798, 0.7356], ["O", 0.7747, 0.4531, 0.8723], ["O", 0.2053, 0.0798, 0.6422], ["O", 0.3979, 0.6678, 0.5991], ["O", 0.5443, 0.551, 0.962], ["O", 0.6565, 0.3062, 0.6043], ["P", 0.6492, 0.5995, 0.6713], ["O", 0.3336, 0.6058, 0.7062], ["O", 0.7811, 0.1833, 0.9648], ["O", 0.1788, 0.9197, 0.9136], ["Ta", 0.8995, 0.391, 0.8902], ["O", 0.9924, 0.3334, 0.9201], ["O", 0.3364, 0.5839, 0.6533], ["O", 0.323, 0.1358, 0.8805], ["O", 0.947, 0.766, 0.6495], ["O", 0.1913, 0.8541, 0.663], ["O", 0.7876, 0.1834, 0.878]]}, "definitions": "The barrier for holes is the channel's valence edge less the insulator's, and that for electrons is the insulator's conduction edge less the channel's. By our own rule, the glass's valence edge passes over one filled level for every 20 anions, which in oxides usually puts it 0.2 to 0.7 eV under the highest, and with nitrogen can put it further. Its conduction edge passes over up to as many empty levels that are spread over fewer than ten atoms.", "notes_on_the_results": {"known_limit": "Against 12 measured cases on GaN and SiC, ten of this method's conduction edges were within about 0.8 eV, as often high as low. MgO's was about 3 eV too low, and that of an oxide of Al and Ti 1.5 eV too high. So a change in the barrier for electrons between insulators was no better than predicting none. "}, "run_times": ["r²SCAN and HSE06 on the channel's crystal (4 atoms): 11 s on 16 vCPUs (Intel Xeon).", "melt, quench and vibrations of the glass with PET-MAD, 6 runs (105 atoms): 1,530 to 1,684 s each on 4 vCPUs (AMD EPYC).", "r²SCAN relaxation of the glass in the DFT code, 6 runs (105 atoms): 184 to 747 s each on 16 vCPUs (AMD EPYC).", "levels of the glass in the DFT code, once with HSE06 and twice with dielectric-dependent PBE0, 6 runs (105 atoms): 225 to 333 s each on 16 vCPUs (AMD EPYC).", "melt and quench of the insulator on the channel with PET-MAD, 10 runs (282 atoms): 1,010 to 1,637 s each on 16 vCPUs (AMD EPYC, Intel Xeon).", "r²SCAN relaxation of the stack in the DFT code, 10 runs (372 atoms): 543 to 917 s each on 16 vCPUs (AMD EPYC)."]}